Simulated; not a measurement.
{"formula": "RbCl8", "space_group": "C2/m", "property": "relaxed structure and formation energy", "method": {"name": "r²SCAN+rVV10", "program": "dft", "known_error": "On compounds with a large volume per atom in our tests, it missed measured formation enthalpies by 0.06 eV per atom and volumes by 1.7% on average. Its competing phases and elements may have used any of our builds. Put on one zero, their energies agreed within 0.13 meV per atom in nine of ten, but about one magnetic run in fifty ended in another state."}, "notes": ["The hull is built from a list of measured and predicted phases of these elements, in the same method. Most of those were relaxed by a learned potential and then loosely by DFT, which in a few left the potential's cell as it was.", "The states at the Fermi level are averaged over about 0.1 eV.", "A label such as Cl1 counts that element's sites, in the structure's order.", "The formation energy is relative to bcc Rb and Cl₂ molecules."], "caution": "Some of these results are doubtful; see the notes after them.", "values": {"formation_energy_eV_per_atom": -0.623, "energy_above_hull_meV_per_atom": 70, "cohesive_energy_eV_per_atom": 1.88, "band_gap_eV": 0.0, "states_at_fermi_level_per_eV_per_atom": 0.09, "unenhanced_sommerfeld_coefficient_mJ_per_K2_per_mol_of_atoms": 0.21, "density_g_per_cm3": 2.46, "volume_Å3_per_atom": 27.68, "magnetic_order": "none", "kind_of_order_is_decided_in_this_method": false, "dimensions_of_bonding": 3, "is_polar": false, "nearest_neighbours_Å": {"Cl–Cl": 2.04, "Rb–Cl": 3.21}, "neighbours": {"Rb": "10 Cl at 3.21 to 3.67 Å", "Cl1": "2 Cl at 2.25 and 2.46 Å (162° apart) and 1 Rb at 3.67 Å", "Cl2": "1 Cl at 2.04 Å and 1 Rb at 3.33 Å", "Cl3": "2 Cl at 2.04 and 2.79 Å (179° apart) and 1 Rb at 3.21 Å", "Cl4": "3 Cl (1 at 2.46, 1 at 2.61 and 1 at 2.79 Å) and 2 Rb at 3.55 Å"}, "lowest_mixture_of_other_formulas": [{"formula": "Cl2", "space_group": "Cmce", "share_of_atoms": 0.556, "formation_energy_eV_per_atom": -0.207, "structure_is_from": "the Materials Project"}, {"formula": "RbCl3", "space_group": "Pnma", "share_of_atoms": 0.444, "formation_energy_eV_per_atom": -1.3, "structure_is_by_analogy": true}], "energy_above_that_mixture_meV_per_atom": 70}, "structure": {"cell": {"a": 11.224, "b": 6.604, "c": 7.934, "beta": 122.09}, "sites": [["Rb", "2a", 0, 0, 0], ["Cl", "4i", 0.1086, 0, 0.6374], ["Cl", "4i", 0.3123, 0, 0.4237], ["Cl", "4i", 0.3333, 0, 0.1839], ["Cl", "4i", 0.3666, 0, 0.8601]], "relaxed_in": "r²SCAN+rVV10", "before_relaxation": {"source": "a calculated one from the Alexandria database", "space_group": "Cm", "cell": {"a": 12.122, "b": 7.073, "c": 8.691, "beta": 121.3}, "sites": [["Rb", "2a", 0, 0, 0], ["Cl", "2a", 0.0569, 0, 0.6042], ["Cl", "2a", 0.2716, 0, 0.4079], ["Cl", "2a", 0.3315, 0, 0.2212], ["Cl", "2a", 0.3816, 0, 0.9642], ["Cl", "2a", 0.6259, 0, 0.0752], ["Cl", "2a", 0.6674, 0, 0.8007], ["Cl", "2a", 0.7178, 0, 0.6063], ["Cl", "2a", 0.8715, 0, 0.3882]]}}, "notes_on_the_results": {"notes": ["DFT reaches this structure both by itself and after a learned potential has taken the relaxation's first steps. No distortion of lower symmetry was looked for, except any that an order of spins or orbitals brings, so the crystal may be unstable against one.", "The crystal's relaxation began in space group Cm with 9 atoms in the primitive cell, and ended within 0.03 Å of the higher symmetry of space group C2/m.", "The crystal's strongest bonds, judged by their lengths, formed layers before its relaxation, and now form a three-dimensional network. A bond that joins them, Cl–Cl, has shortened from 2.80 to 2.46 Å.", "Another structure of this formula, one from Alexandria in space group Cm, lies 4 meV per atom above the crystal, which counts as a tie, and has nearly the same volume.", "No lower state came from starting with parallel or opposed spins. A rougher run with a net moment of 1 μB held in the primitive cell lay 11.9 meV per atom lower, so a state with moments probably lies lower. In the run that had moments, the largest on an atom was 0.39 μB.", "In our runs, under 1% of the halogen-rich crystals that began from a measured structure were metals without moments. So the real crystal may distort, split its valences or take moments, and have a gap, though HSE06 seldom opened one in such a metal's own structure."]}, "run_times": {"relaxation_and_ground_state": ["The learned potential PET-MAD, first guess at the structure, which DFT may not use (9 atoms): 12 s on 4 vCPUs (Intel Xeon).", "r²SCAN+rVV10 single point, 8 runs (9 atoms): from 17 s (36 k-points, spin-polarised) to 35 s (72 k-points, spin-polarised, light settings) on 4 vCPUs, summing to 3.1 min.", "r²SCAN+rVV10 single point, 29 runs: from 4 s (18 atoms, 36 k-points, spin-polarised, light settings) to 30 s (18 atoms, 60 k-points, spin-polarised, light settings) on 16 vCPUs, summing to 7.3 min.", "r²SCAN+rVV10 relaxation (9 atoms, 160 k-points, 10 steps): 5 s on one H100 GPU.", "r²SCAN+rVV10 relaxation, 6 runs: from 14 s (9 atoms, 360 k-points, 5 steps) to 3.0 min (18 atoms, 50 k-points, spin-polarised, 12 steps) on 16 vCPUs, summing to 7.6 min.", "r²SCAN+rVV10 relaxation, 7 runs (9 atoms): from 15 s (36 k-points, spin-polarised, 2 steps) to 1.7 min (160 k-points, 10 steps) on 4 vCPUs (Intel Xeon), summing to 6.2 min.", "r²SCAN+rVV10 single point, 2 runs (9 atoms, 72 k-points, spin-polarised, light settings): 87 s to 1.7 min each on 4 vCPUs (Intel Xeon).", "r²SCAN+rVV10 single point, 4 runs (18 atoms, 48 k-points, spin-polarised, light settings): 51 to 63 s each on 16 vCPUs (Intel Xeon), summing to 3.7 min.", "r²SCAN+rVV10 single point with band energies (9 atoms, 160 k-points, bands at 242 k-points): 38 s on 16 vCPUs (Intel Xeon).", "Together these used 6.0 vCPU-hours and 5 s of an H100."]}}